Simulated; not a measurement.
{"formula": "PuH2Cl", "space_group": "R-3m", "property": "electric field gradients and quadrupole couplings", "method": {"name": "r²SCAN+rVV10", "program": "dft", "known_error": "In our tests on 74 crystals, none a known magnet or with a U, 83 quadrupole couplings lay typically 10% from the measured ones, but small ones can be far off, and in four salts with nearly degenerate d orbitals Fe's Mössbauer splittings were mostly 1.6 to 3 times too large."}, "notes": ["The gradients are for atoms at rest. Vzz is the tensor's principal value of largest size. A coupling is the size of eQVzz/h, for the isotope's tabulated quadrupole moment Q (Stone, IAEA, INDC(NDS)-0833, 2021). A site's number counts its element's sites in the structure's order.", "Spin–orbit coupling is left out, which can move the gradients at and beside Pu. In our tests it moved some heavy elements' by next to nothing, and Bi's in Bi₂Se₃ by over half.", "The gradients are those of the magnetic state, whose order, uneven filling of the orbitals or slight distortion can give a site a gradient or an asymmetry that the structure's symmetry forbids. Where it makes a site's atoms differ, the largest is given. An NQR line leaves out the hyperfine field of that order, which would split it.", "Our tests had no ²H.", "The remaining notes are on the crystal's structure and ground state.", "A partly filled 5f shell has several states in r²SCAN, and a calculation can end in one that is up to 0.1 eV per atom above the lowest, with another gap and another ranking of the magnetic orders.", "r²SCAN puts the filled 5f levels of plutonium too high and the empty ones too low, so the real gap may be much wider than r²SCAN's.", "The ground state's two gaps alone don't show whether spin–orbit coupling has inverted the bands.", "With spin–orbit coupling a gap in r²SCAN+rVV10 is usually too narrow, unless the bands are inverted, so it needn't be nearer the real one than the gap without.", "r²SCAN+rVV10 can choose the wrong magnetic order, or give one to a crystal that really has none."], "caution": "The crystal's structure or ground state is in some doubt; see the notes after the results.", "values": {"sites": {"Pu": {"Vzz_1e21_V_per_m2": null}, "H1": {"Vzz_1e21_V_per_m2": 0.23, "asymmetry": 0.0, "isotope": "2H", "quadrupole_coupling_size_MHz": 0.016, "highest_NQR_line_MHz": 0.012}, "H2": {"Vzz_1e21_V_per_m2": -0.57, "asymmetry": 0.0, "isotope": "2H", "quadrupole_coupling_size_MHz": 0.039, "highest_NQR_line_MHz": 0.03}, "Cl": {"Vzz_1e21_V_per_m2": 0.82, "asymmetry": 0.0, "Vzz_axis": "along c (towards a neighbouring H)", "isotope": "35Cl", "quadrupole_coupling_size_MHz": 1.61, "highest_NQR_line_MHz": 0.806}}}, "structure": {"cell": {"a": 3.802, "c": 29.421}, "sites": [["Pu", "6c", 0, 0, 0.1107], ["H", "6c", 0, 0, 0.188], ["H", "6c", 0, 0, 0.4523], ["Cl", "6c", 0, 0, 0.2839]], "relaxed_in": "r²SCAN+rVV10", "starting_structure": "a calculated one, made by putting other elements into a structure from the Materials Project or the Crystallography Open Database and relaxing it with the learned potential PET-OMat"}, "ground_state": {"method": "r²SCAN+rVV10", "program": "dft", "energy_above_hull_meV_per_atom": 0, "magnetic_order": "antiferromagnetic", "kind_of_order_is_decided_in_this_method": false}, "notes_on_the_results": {"notes": ["In 10²¹ V/m², Vzz comes out as +10.5 (asymmetry 0.00) at Pu. That isn't given as a value, since the f shell may be partly filled, and this calculation can't be relied on for which of its orbitals are filled.", "By Löwdin's projections, Cl's p orbital along the axis of Vzz holds 1.76 electrons, and the two across it 1.76 each on average. These counts move charge from anions to cations, so they compare only between sites with like neighbours, and to about 0.03 electron. In our tests an imbalance of under 0.2 electron followed the gradient poorly.", "The remaining notes are on the crystal's structure and ground state.", "The ground state's moments on plutonium are the spins alone, without the orbital moments that spin–orbit coupling brings. The real moments on plutonium, and their order, may be quite different, or they may vanish.", "The magnetic order is undecided, since the states that were compared may fill their orbitals differently."]}, "run_times": {"this_property": ["r²SCAN+rVV10 single point with electric field gradients (8 atoms, 432 k-points, spin-polarised): 2.2 min on 4 vCPUs (Intel Xeon).", "r²SCAN+rVV10 single point (8 atoms, 432 k-points, spin-polarised): 2.2 min on 4 vCPUs (Intel Xeon).", "Together these used 18 vCPU-minutes."]}}